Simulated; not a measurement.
{"formula": "CuAu5Ga4", "space_group": "C2/m", "property": "orbital make-up of the electronic states", "method": {"name": "r²SCAN, with Löwdin's projections of the states", "program": "our DFT code", "known_error": "In our tests on 61 crystals, our DFT code and VASP agreed within 0.05 eV on a centre and 1 point on a share nine times in ten, but another choice of orbitals often changes a share by 10 to 60% of itself, and typically moves a centre by 0.1 eV, or by 0.3 for an early metal's d and 0.7 for a metal's p."}, "notes": ["Our DFT code projects the states on free atoms' orbitals, made orthogonal by Löwdin's method, and our own script averages over energy, so counts and shares are approximate.", "A shell's centre is the mean energy of the middle 80% of its filled states, over all its element's atoms, and its marks are the means around their 10% and 90% points. Its count includes its share of the bonds, so a formally empty shell has one too.", "Energies are from the Fermi level, and states are counted down to −12 eV, or −17 for Ga 4s and Ga 4p. A shell may have gaps between its marks, so its centre is a mean and needn't be a level. Weight in a distant band can pull a mark far out, and the centre too.", "Densities of states are of both spins, and are converged to about 5%, except beside narrow peaks and in dips. Those at the Fermi level are averaged over about 0.1 eV, so beside a steep edge they take in its tail.", "The rest of the states lies in shells that aren't named, such as most elements' outer s, or in no orbital, as between the atoms. Most metals' empty p shells aren't projected on, so their neighbours' counts and shares take in part of that weight.", "These states are calculated without spin–orbit coupling, which would split Au 5d."], "structure": {"cell": {"a": 18.417, "b": 3.548, "c": 5.508, "beta": 100.25}, "sites": [["Cu", "2a", 0, 0, 0], ["Au", "2c", 0, 0, 0.5], ["Au", "4i", 0.294, 0, 0.8822], ["Au", "4i", 0.3172, 0, 0.3977], ["Ga", "4i", 0.1197, 0, 0.2855], ["Ga", "4i", 0.4277, 0, 0.1707]], "relaxed_in": "r²SCAN", "starting_structure": "a calculated one from the Alexandria database"}, "values": {"filled_shells": {"Cu 3d": {"electrons_per_atom": 9.7, "centre_eV": -3.68, "lower_mark_eV": -4.8, "upper_mark_eV": -3.0}, "Au 5d": {"electrons_per_atom": 9.6, "centre_eV": -4.83, "lower_mark_eV": -6.5, "upper_mark_eV": -3.2}, "Ga 4s": {"electrons_per_atom": 1.4, "centre_eV": -6.34, "lower_mark_eV": -9.5, "upper_mark_eV": -1.2}, "Ga 4p": {"electrons_per_atom": 2.2, "centre_eV": -3.93, "lower_mark_eV": -8.0, "upper_mark_eV": -0.6}}, "states_at_the_fermi_level_per_eV_per_atom": 0.31, "mean_states_per_eV_per_atom_in_ranges_from_the_fermi_level": {"−1.5 to 0 eV": 0.32, "−0.3 to 0 eV": 0.32, "0 to 0.3 eV": 0.31, "0 to 1.5 eV": 0.28}, "shares_at_the_fermi_level_percent": {"Ga 4p": 49, "Au 5d": 14, "Ga 4s": 14, "Cu 3d": 3, "the rest": 20}, "states_at_the_fermi_level_per_eV_per_atom_of_its_element": {"Cu 3d": 0.092, "Au 5d": 0.086, "Ga 4s": 0.1, "Ga 4p": 0.38}}, "ground_state": {"method": "r²SCAN", "program": "our DFT code", "energy_above_hull_meV_per_atom": 50, "magnetic_order": "none"}, "notes_on_the_results": {"notes": ["Within 1.5 eV of the Fermi level the density of states, per eV and atom and averaged over about 0.1 eV, is highest (0.35) at −0.85 eV. Within 1.5 eV of the Fermi level it is lowest (0.26) at +0.50 eV."]}, "run_times": {"this_property": ["Our DFT code, r²SCAN single point with density of states (10 atoms, 700 k-points, 4,332-point k-mesh for the density of states): 2.1 min on 16 vCPUs (Intel Xeon)."]}}